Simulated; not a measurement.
{"formula": "RbPbSb", "space_group": "P6_3mc", "property": "electric field gradients and quadrupole couplings", "method": {"name": "r²SCAN+rVV10", "program": "dft", "known_error": "In our tests on 74 crystals, 83 quadrupole couplings of various elements lay typically 10% from the measured ones, and within 25% four times in five, though small ones can be far off."}, "notes": ["The gradients are for atoms at rest. Vzz is the tensor's principal value of largest size. A coupling is the size of eQVzz/h, for the isotope's tabulated quadrupole moment Q (Stone, IAEA, INDC(NDS)-0833, 2021).", "Spin–orbit coupling is left out, which can move the gradients at and beside Pb and Sb. In our tests it moved some heavy elements' by next to nothing, and Bi's in Bi₂Se₃ by over half.", "We haven't compared a gradient at Pb with measurement, so the known error doesn't cover it.", "The remaining notes are on the crystal's structure and ground state.", "The ground state's two gaps alone don't show whether spin–orbit coupling has inverted the bands.", "Without spin–orbit coupling, the gap in r²SCAN+rVV10 of a compound of Pb, Bi or Po can be far wider than the real one, as it is in PbTe and Bi₂Te₃.", "With spin–orbit coupling a gap in r²SCAN+rVV10 is usually too narrow, unless the bands are inverted, so it needn't be nearer the real one than the gap without."], "values": {"sites": {"Rb": {"Vzz_1e21_V_per_m2": -1.89, "asymmetry": 0.0, "isotope": "87Rb", "quadrupole_coupling_size_MHz": 6.09, "highest_NQR_line_MHz": 3.04}, "Pb": {"Vzz_1e21_V_per_m2": -19.3, "asymmetry": 0.0}, "Sb": {"Vzz_1e21_V_per_m2": -13.7, "asymmetry": 0.0, "Vzz_axis": "along c", "isotope": "121Sb", "quadrupole_coupling_size_MHz": 181, "highest_NQR_line_MHz": 54.2}}}, "structure": {"cell": {"a": 4.569, "c": 13.174}, "sites": [["Rb", "2b", "1/3", "2/3", 0], ["Pb", "2a", 0, 0, 0.2063], ["Sb", "2b", "1/3", "2/3", 0.315]], "relaxed_in": "r²SCAN+rVV10", "starting_structure": "a calculated one, made by putting other elements into a structure from the Materials Project or the Crystallography Open Database and relaxing it with the learned potential PET-OMat"}, "ground_state": {"method": "r²SCAN+rVV10", "program": "dft", "energy_above_hull_meV_per_atom": 0, "magnetic_order": "none"}, "notes_on_the_results": {"notes": ["By Löwdin's projections, Sb's p orbital along the axis of Vzz holds 1.40 electrons, and the two across it 1.15 each on average. These counts move charge from anions to cations, so they compare only between sites with like neighbours, and to about 0.03 electron. In our tests such counts followed large changes of a gradient, but not always those of about 10%."]}, "run_times": {"this_property": ["r²SCAN+rVV10 single point with electric field gradients (6 atoms, 192 k-points): 17 s on 4 vCPUs (Intel Xeon).", "r²SCAN+rVV10 single point (6 atoms, 192 k-points): 26 s on 4 vCPUs (Intel Xeon).", "Together these used 2.9 vCPU-minutes."]}}